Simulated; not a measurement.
{"formula": "Cs3Ho2Br9", "space_group": "R-3c", "property": "large polarons", "method": {"name": "r²SCAN+rVV10, by Fröhlich's model and Feynman's solution of it, from the band masses, the Born charges and the vibrations at Γ, with the response to a field in r²SCAN", "program": "our DFT code", "known_error": "In our tests on six simple semiconductors and halides, the electrons' coupling lay within 20% of the value that follows from measurements in five (listed by Devreese, arXiv:cond-mat/0004497) and was half of it in CuCl (whose measured phonon we took from memory), and holes, edges of d or f bands and compounds of Pb, Bi or Po weren't tested; none of those tests used our PAW files with 4f in the core."}, "notes": ["Spin–orbit coupling is left out. Where an edge is made of the levels of Br, other than s levels, it can change that carrier's mass severalfold, and the other values change with the mass.", "With 4f held in the core, the band edges are those of the other electrons, and the real crystal may have a 4f level between them.", "Masses are in electron masses, at the polar phonons' energy from each band edge, and α is the Fröhlich coupling. The model leaves out short-range forces, which can trap a carrier whatever its α.", "The remaining notes are on the crystal's structure and ground state.", "Ho is calculated as trivalent, with its 4f electrons held in the core, so their moment and levels are left out. Its PAW file is pslibrary's, regenerated with an added f projector that was set by agreement with VASP.", "The gap in r²SCAN+rVV10 is usually too narrow, but the 4f levels that are left out, above all Pr's and Tb's, can really lie inside a wide gap, and make the real one narrower still."], "caution": "Some of these results are doubtful; see the notes after them.", "structure": {"cell": {"a": 13.473, "c": 19.093}, "sites": [["Cs", "18e", 0.3381, 0, 0.25], ["Ho", "12c", 0, 0, 0.1496], ["Br", "18e", 0.8411, 0, 0.25], ["Br", "36f", 0.0061, 0.1794, 0.4154]], "relaxed_in": "r²SCAN+rVV10", "starting_structure": "a measured one from the Crystallography Open Database"}, "values": {"electron_frohlich_coupling": 8.75, "electron_polaron_binding_meV": null, "electron_polaron_mass_m_e": null, "hole_frohlich_coupling": 6.56, "hole_polaron_binding_meV": null, "hole_polaron_mass_m_e": null, "mean_longitudinal_polar_phonon_meV": 14}, "ground_state": {"method": "r²SCAN+rVV10", "program": "our DFT code", "energy_above_hull_meV_per_atom": 0, "magnetic_order_without_4f_moments": "none"}, "notes_on_the_results": {"notes": ["ε∞ is 3.13 and ε₀ is 6.78, and 1/ε∞ − 1/ε₀, as a mean over directions, is 0.172. The longitudinal polar modes that screen most lie between 8 and 26 meV. One mean stands for them only roughly.", "Electrons, at Γ: the conductivity mass is 2.2, and α uses ⟨√m⟩² = 2.5. Summed over the polar modes, α is 8.75, and with a mean phonon of 14 meV the length √(ħ/2mω) is 10.6 Å. The polaron is bound by 153 meV, and its mass is 210. With the band's anisotropy, the coupling is taken to add to the polaron's mass as α = 9.72 would in a round band. By direction and band, the masses run from about 1.3 to 3.8 or more, so one mass stands for them only roughly. The polaron's binding and mass count as no value, since so strongly coupled a carrier may well trap itself and hop, which a large polaron's model doesn't describe.", "Holes, at Γ: the conductivity mass is 1.4, and α uses ⟨√m⟩² = 1.4. Summed over the polar modes, α is 6.56, and with a mean phonon of 14 meV the length √(ħ/2mω) is 13.9 Å. The polaron is bound by 105 meV, and its mass is 16. The polaron's binding and mass count as no value, since so strongly coupled a carrier may well trap itself and hop, which a large polaron's model doesn't describe."]}, "run_times": {"this_property": ["Our DFT code, r²SCAN+rVV10 finite-difference Γ-point phonons with their ground state (28 atoms, 3×3×3 k-mesh): 20 min on 16 vCPUs (AMD EPYC).", "Our DFT code, r²SCAN DFPT permittivity and Born charges with their ground state (28 atoms, 3×3×3 k-mesh): 4.1 min on 16 vCPUs (AMD EPYC).", "Our DFT code, r²SCAN+rVV10 single point with band energies (28 atoms, 3×3×3 k-mesh, bands at 56 k-points): 54 s on 16 vCPUs (AMD EPYC).", "Together these used 6.7 vCPU-hours."]}}